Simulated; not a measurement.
{"formula": "RbEuSiS4", "space_group": "P2_12_12_1", "property": "Mössbauer parameters", "of": {"nucleus": "151Eu"}, "method": {"name": "r²SCAN+rVV10", "program": "dft", "known_error": "In our tests its isomer shifts missed 26 measured ones by 1.3 mm/s on average, of a range of 14."}, "notes": ["The parameters are for atoms at rest. Velocities are for the γ ray of 21.54 keV. The coupling is eQVzz, for the ground level's tabulated quadrupole moment Q of +903 mb (Stone, IAEA, INDC(NDS)-0833, 2021).", "The isomer shift is against EuF₃, from the density at the nucleus by a straight line that is fitted to the measured shifts of 26 sites. It spreads the shifts of Eu(II) about half as widely again as they are measured. For Eu(III) it has held only in oxides and a fluoride. Beside Cl and Br, r²SCAN left that ion partly divalent, and its shift 4 mm/s too low. We haven't compared this nucleus's calculated couplings with measured ones.", "Spin–orbit coupling is left out, which can move the gradients at and beside Eu. In our tests it moved some heavy elements' by next to nothing, and Bi's in Bi₂Se₃ by over half.", "The gradients are those of the magnetic state, whose order, uneven filling of the orbitals or slight distortion can give a site a gradient or an asymmetry that the structure's symmetry forbids.", "In a metal, Eu that is really trivalent or of intermediate valence can come out too nearly divalent, with a shift that is several mm/s too low.", "The remaining notes are on the crystal's structure and ground state.", "r²SCAN can make the volume of a compound of divalent Eu 5% too small. It also binds trivalent Eu too weakly, by about 0.6 eV for each Eu atom beyond its usual error, in our test against measurement."], "caution": "The crystal's structure or ground state is in some doubt; see the notes after the results.", "structure": {"cell": {"a": 6.486, "b": 6.684, "c": 16.856}, "sites": [["Rb", "4a", 0.0253, 0.0064, 0.0329], ["Eu", "4a", 0.2122, 0.0327, 0.7764], ["Si", "4a", 0.2141, 0.5143, 0.1612], ["S", "4a", 0.0418, 0.0147, 0.4153], ["S", "4a", 0.0687, 0.2544, 0.6392], ["S", "4a", 0.1113, 0.7527, 0.6484], ["S", "4a", 0.1129, 0.5611, 0.2797]], "relaxed_in": "r²SCAN+rVV10", "starting_structure": "a calculated one from the Materials Project"}, "values": {"sites": {"Eu": {"isomer_shift_mm_per_s": -3.1, "quadrupole_coupling_mm_per_s": null}}}, "ground_state": {"method": "r²SCAN+rVV10", "program": "dft", "energy_above_hull_meV_per_atom": 0, "magnetic_order": "ferromagnetic", "kind_of_order_is_decided_in_this_method": false}, "notes_on_the_results": {"notes": ["At Eu the calculation gives a quadrupole coupling eQVzz of +4.99 mm/s, from Vzz = +3.97 at 59° to its shortest bond (to S) and η = 0.95, with Vzz in 10²¹ V/m².", "No quadrupole coupling is given as a value, since the f shell isn't half full, and this calculation can't be relied on for which of its orbitals are filled.", "No hyperfine field is given, since in our tests at Eu and Gd its contact part was 3 to 8 times the whole measured field.", "The remaining notes are on the crystal's structure and ground state.", "Learned potentials relaxed some other structures of this formula and put them higher, and DFT didn't calculate them, so one may still be lower.", "Its Eu has a moment of about 6 μB, which marks it as trivalent, or nearly so. The real trivalent ion has no moment in its ground state, since its orbital moment, which is left out here, cancels its spin. r²SCAN+rVV10 also puts its one empty majority-spin 4f level at or just above the Fermi level, which closes any real gap or makes it far too narrow.", "The magnetic order is undecided, since the lowest states are too close to rank with confidence.", "r²SCAN puts europium's filled 4f states too high, which often closes a gap, and then makes its magnetic order unreliable. In that functional the crystal's electrons nearly fill whole bands, so the real one may well be a semiconductor.", "r²SCAN+rVV10 can choose the wrong magnetic order in a metal."]}, "run_times": {"this_property": ["r²SCAN+rVV10 single point with electric field gradients, 2 runs (28 atoms, spin-polarised): 3.3 min (128 k-points) and 3.6 min (80 k-points) on 16 vCPUs (AMD EPYC)."]}}